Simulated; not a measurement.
{"formula": "Cs2RbGe2Br7", "space_group": "C2/m", "property": "band gap", "method": {"name": "HSE06, without phonons or spin–orbit coupling, but for the values that name the coupling", "program": "dft", "known_error": "In our tests on 31 oxides and halides of Zn, Cd, Ga, In, Ge, Sn or Sb, HSE06's gap was nearly always narrower than the measured one, by 0.55 eV on average."}, "notes": ["Coordinates of k are in the reciprocal axes of the conventional cell."], "structure": {"cell": {"a": 7.816, "b": 7.761, "c": 14.751, "beta": 104.49}, "sites": [["Cs", "4i", 0.179, 0, 0.3608], ["Rb", "2a", 0, 0, 0], ["Ge", "4i", 0.388, 0, 0.8049], ["Br", "2b", 0, 0.5, 0], ["Br", "4i", 0.3012, 0, 0.611], ["Br", "8j", 0.1673, 0.2425, 0.8144]], "relaxed_in": "r²SCAN+rVV10", "starting_structure": "a calculated one from the Alexandria database"}, "values": {"band_gap_eV": 1.76, "gap_type": "direct", "valence_top_at": "zone-boundary point k = (0, 1, 0)", "conduction_bottom_at": "zone-boundary point k = (0, 1, 0)", "least_direct_gap_eV": 1.76, "band_gap_with_spin_orbit_eV": 1.7}, "ground_state": {"method": "r²SCAN+rVV10", "program": "dft", "energy_above_hull_meV_per_atom": 22, "band_gap_eV": 1.4, "magnetic_order": "none"}, "notes_on_the_results": {"notes": ["The gap with spin–orbit coupling is HSE06's, less the 0.06 eV that the coupling takes from the gap in r²SCAN on this structure."]}, "run_times": {"this_property": ["HSE06 single point with band energies (12 atoms, 48 k-points, bands at 1 k-point): 38 s on 32 vCPUs (Intel Xeon).", "r²SCAN single point, 2 runs (12 atoms): 13 s (24 k-points) and 27 s (96 k-points) on 4 vCPUs (Intel Xeon).", "r²SCAN single point with band energies (12 atoms, 24 k-points, bands at 78 k-points): 15 s on 16 vCPUs (Intel Xeon).", "r²SCAN single point with band energies, 2 runs (12 atoms, 24 k-points): 23 s (bands at 22 k-points) and 24 s (bands at 30 k-points) on 4 vCPUs (Intel Xeon).", "r²SCAN+SOC single point with band energies (12 atoms, 24 k-points, with a search for the band edges over many further k-points): 40 s on 16 vCPUs (Intel Xeon).", "Together these used 41 vCPU-minutes.", "Of these, the runs added for a study of the band edges with spin–orbit coupling (methods run: r²SCAN, r²SCAN+SOC) used 20 vCPU-minutes.", "A calculation may also rest on runs that weren't added for it."]}}